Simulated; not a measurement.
{"property": "adsorption energy", "adsorbate": "HBr", "adsorbate_name": "hydrogen bromide", "adsorbate_formula": "HBr", "surface": "bare α-Al₂O₃(1-102)", "series": ["Adsorption of the hydrogen halides on bare α-Al₂O₃(1-102), changing the halogen", "Adsorption of HBr on bare Al₂O₃, changing its form and face", "Adsorption of HBr on α-Al₂O₃(1-102), changing how the surface is ended"], "definition": "The energy of the slab with one adsorbate, less those of the relaxed clean slab and the free adsorbate, so that a negative one means binding. It has no zero-point, thermal or spin–orbit term.", "method": "Plane-wave PAW DFT, with a dipole correction and Gaussian smearing of 0.01 eV, extrapolated to none. r²SCAN+rVV10 relaxed the slabs at a cutoff of 570 eV with the Γ point. rev-vdW-DF2, RPBE-D3, HSE06-D3 and ωB97M-V are self-consistent single points on those structures, at 510 eV (570 for ωB97M-V). D3 is the dftd3 library's, with zero damping for RPBE and Becke–Johnson damping for HSE06. The free adsorbate is in a box, at Γ. The DFT code's cutoffs are the middle of a smooth edge, and its single points have its search for lower electronic states. The slab's runs have no spin, and that with the adsorbate was tested for a magnetic state.", "slab": "The slab was cut from the bulk crystal, with 3 layers of five planes, of which the lowest is held. Its back is bare and relaxed. Its cell has 90 O and 60 Al, and one adsorbate on one side, which is 0.82 per nm².", "search": "The learned potential PET-MAD with D3 proposed poses from 80 starts and 24 further moves, and a second search proposed other sites for a product. DFT took a few steps in 11 trials, and went on to relax 3. The search was for the whole molecule, and didn't look for its reactions, whose products may lie much lower. Starts were put in contact, so a barrier may lie between the gas and a structure here.", "known_errors": "Against 25 measured energies of small molecules on bare MgO, TiO₂ and ZnO, r²SCAN+rVV10 passed our check. It missed them by 0.12 eV on average (20% of their mean), always binding too strongly, and changes between like cases by 0.08 eV (23%). The other methods' errors in the energies were 9% in rev-vdW-DF2, 17% in RPBE-D3, 24% in HSE06-D3 and 19% in ωB97M-V. None of those adsorbates had Br, so this case counts as unchecked. In 76 adsorptions of molecules on silicon and, less often, its oxide and nitride, mostly weak ones, the mean differences from our values corrected to CCSD(T) were 8% (0.05 eV) for r²SCAN+rVV10, 10% for rev-vdW-DF2, 12% for ωB97M-V, 15% for RPBE-D3 and 17% for HSE06-D3. In 70 random cases, two searches that were at least as thorough as this one differed by over 0.05 eV in five (by up to 1.2 eV, or about 50%), and in a sixth only one of them found a minimum with the molecule whole. So a lower structure is missed in a few per cent or more. In 25 cases, 1.3 to 2 times the area moved the energy by 0.02 eV on average (1%), and 0.19 at most. In 27 cases on nine crystalline faces, a slab half as thick again moved it by 0.01 eV on average (1%) and 0.08 at most, but on rutile TiO₂(110) the thickness moved it by up to 0.3 eV (12%).", "adsorption_energy_eV": {"r²SCAN+rVV10": -0.59, "rev-vdW-DF2": -0.51, "RPBE-D3": -0.51, "HSE06-D3": -0.63, "ωB97M-V": -0.59}, "agreement": "The 5 functionals agree on the sign. They span 0.12 eV, or 20% of r²SCAN+rVV10's value.", "lower_product_from_another_start": {"about": "So in r²SCAN+rVV10 the whole adsorbate is at best metastable. The barrier to this wasn't calculated and may be high, and other products may lie lower.", "binding": "It is split into Br (bonded to the surface's Al) and H (bonded to the surface's O). Within the adsorbate 1 Br–H bond opened.", "energy_from_the_same_zero_eV": {"r²SCAN+rVV10": -2.05, "rev-vdW-DF2": -1.86, "RPBE-D3": -1.92, "HSE06-D3": -2.13, "ωB97M-V": -2.04}}, "log10_of_the_desorption_rate_per_s": {"about": "Only an estimate, which takes the binding energy for the barrier. Its prefactor of 1e15 per second is assumed, and could be off by two or three powers of ten. Each 0.1 eV of error in the energy is about another, and r²SCAN+rVV10 mostly binds too strongly, so the true rate is probably higher, and may lie outside the range. A reaction may come first.", "150 °C": {"r²SCAN+rVV10": 8, "range_over_the_functionals": [7, 9]}, "300 °C": {"r²SCAN+rVV10": 10, "range_over_the_functionals": [9, 11]}}, "in_r²SCAN+rVV10": {"geometry": {"about": "A bond here is a distance within 0.4 Å of the sum of two covalent radii, or 0.3 Å with H.", "binding": "Its Br is bonded to 1 Al of the surface.", "bonds_to_the_surface": {"adsorbate Br to surface Al (which had bonds to 5 O)": {"ang": [2.72], "bond_index_ICOBI": [0.32]}}, "height_of_its_lowest_Br_over_the_outermost_O_ang": 2.07, "its_most_changed_bonds_free_and_adsorbed_ang": {"Br–H": [[1.418, 1.43]]}, "largest_move_in_the_slab_but_for_H_ang": {"Al": 0.08}, "shortest_distance_to_its_periodic_images_ang": 9.93}, "parts_of_the_energy_eV": {"straining_the_slab": 0.06, "straining_the_adsorbate": 0.0, "joining_the_two_in_those_shapes": -0.65}, "rVV10's_term_within_the_whole_eV": -0.17, "bader_charges_e": {"net_on_the_adsorbate's_atoms": 0.01, "at_its_closest_bonds_before_and_after": {"adsorbate Br": [-0.13, -0.13], "surface Al (which had bonds to 5 O)": [2.58, 2.58]}}, "dipole_of_the_free_adsorbate_debye": 0.83, "shift_of_the_vacuum_level_on_adsorption_eV": -0.4, "vibrations": {"about": "Harmonic and unscaled. The slab is fixed but for atoms bonded to the adsorbate (unless 6.5 or more times as heavy as their partner), so some modes are partly the slab's. The zero-point change is with all of it fixed. The adsorbed list has only modes with over 12% of their kinetic energy on the adsorbate, so it may lack the Al–Br stretching against the surface, in which mostly the slab's lighter atom moves. Modes against the surface are rough, and those under 100 cm⁻¹ aren't listed.", "free_per_cm": [2640], "adsorbed_per_cm": [2553, 483, 427, 300], "change_of_zero_point_energy_on_adsorption_eV": 0.05}, "structure": {"about": "In Å, from the slab's nearest atom, with z along the outward normal.", "cell_ang": [[10.798, 0.0, 0.0], [0.674, 11.272, 0.0], [0.0, 0.0, 26.0]], "adsorbate": ["Br -1.00 0.78 2.41", "H -0.07 -0.02 3.15"], "nearest_atoms_of_the_slab": ["Al 0.00 0.00 0.00", "O -2.44 2.32 0.34", "O -0.22 1.80 -0.61", "O -1.90 -0.22 -0.60", "O -0.21 -1.79 0.34", "O 1.75 0.07 0.34", "Al -1.09 3.50 -0.09", "Al -2.00 1.48 -1.37", "Al -3.53 -1.01 -0.08", "O -4.40 0.48 0.33"]}}, "orbital_levels_from_the_vacuum_eV": {"about": "A thin slab's edges differ from a thick crystal's, and may be those of either face. An empty level within 1.2 eV of the vacuum is left out.", "r²SCAN+rVV10": {"clean_slab_over_the_whole_zone": {"highest_filled": -6.55, "lowest_empty": -1.76}, "free_adsorbate": {"highest_filled": -7.74}, "with_the_adsorbate_on_the_mesh": {"highest_filled": -6.17, "lowest_empty": -1.46, "shares_of_those_on_the_adsorbate": [0.0, 0.22]}}, "HSE06": {"clean_slab_over_the_whole_zone": {"highest_filled": -7.35, "lowest_empty": -1.57}, "free_adsorbate": {"highest_filled": -8.37}, "with_the_adsorbate_on_the_mesh": {"highest_filled": -6.96, "lowest_empty": -1.31, "shares_of_those_on_the_adsorbate": [0.0, 0.29]}}}, "runs_below": "They are those on the slab with its adsorbate, and any that ran out of memory. The references' had like inputs, and are left out with their warnings. The first steps were stopped after six on purpose, which the DFT code can call a failure.", "run_times": ["search for poses with the learned potential PET-MAD-S 1.6.0 and D3 (152 atoms): 815 s on 16 vCPUs (Intel Xeon).", "r²SCAN+rVV10 first steps from several poses in the DFT code, 4 runs (152 atoms): 60 to 339 s each on 8 vCPUs (AMD EPYC, Intel Xeon).", "r²SCAN+rVV10 relaxation, 2 runs (152 atoms): 41 to 53 s each on 8 vCPUs (AMD EPYC).", "relaxations with a learned potential, and not DFT (152 atoms): 38 s on one shared H100.", "r²SCAN+rVV10 forces at displaced structures, for vibrations, in the DFT code (152 atoms): 1,180 s on 8 vCPUs (Intel Xeon).", "r²SCAN+rVV10 single point, 2 runs (152 atoms): 72 to 294 s each on 8 vCPUs (AMD EPYC, Intel Xeon).", "rev-vdW-DF2 and RPBE single points, 2 runs (152 atoms): 50 to 58 s each on 8 vCPUs (AMD EPYC, Intel Xeon).", "HSE06 single point, 2 runs (152 atoms): 236 to 421 s each on 8 vCPUs (AMD EPYC).", "ωB97M-V single point, 2 runs (152 atoms): 819 to 1,245 s each on 8 vCPUs (AMD EPYC, Intel Xeon)."]}